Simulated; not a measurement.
{"formula": "Ti3TaC2", "space_group": "R-3m", "property": "Bader charges", "method": {"name": "r²SCAN, with Bader's analysis of the density", "program": "our DFT code", "known_error": "In our tests on over 100 crystals, our DFT code's and VASP's mean charges of an element differed by 0.01 e in the median, and by about 0.3 e at most, in perchlorates, where our DFT code's match a calculation with all the electrons."}, "notes": ["Sites are numbered by element in the order of the structure's list, and are given only where an element's atoms differ by 0.05 e or more.", "A Bader charge is not an oxidation state: in a salt it's usually smaller, and in an alloy it also counts how the atoms share the space.", "Our own script averages the atoms' charges, and gives any maximum of the density on a bond between two like atoms of a non-metal or metalloid to those atoms.", "Electrons between the atoms, as in an electride, count as an atom's unless the density has a maximum there.", "The values leave out spin–orbit coupling."], "values": {"mean_charges_e": {"Ti": 1.26, "Ta": 0.56, "C": -2.16}, "charges_of_unlike_sites_e": {"C1": -2.12, "C2": -2.18}, "mean_basin_volumes_Å3": {"Ti": 11.6, "Ta": 19.5, "C": 13.0}}, "structure": {"cell": {"a": 6.19, "c": 14.503}, "sites": [["Ti", "18h", 0.1644, 0.8356, 0.0796], ["Ta", "6c", 0, 0, 0.2544], ["C", "3a", 0, 0, 0], ["C", "9e", 0.5, 0, 0]], "relaxed_in": "r²SCAN", "starting_structure": "a calculated one from the Alexandria database"}, "ground_state": {"method": "r²SCAN", "program": "our DFT code", "energy_above_hull_meV_per_atom": 62, "magnetic_order": "none"}, "run_times": {"this_property": ["Our DFT code, r²SCAN single point with Bader charges (12 atoms, 8×8×8 k-mesh): 36 s on 4 vCPUs (AMD EPYC)."]}}